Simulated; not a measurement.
{"formula": "Cs2PbCo3F12", "space_group": "P-1", "property": "band gap", "method": {"name": "HSE06, without phonons or spin–orbit coupling, but for the values that name the coupling", "program": "dft", "known_error": "In our tests on 44 magnetic insulators of 3d metals, HSE06 missed the measured gap, mostly an edge of absorption, by 0.7 eV on average, and was usually too wide."}, "notes": ["HSE06 can hold up moments and open a false gap in a compound that is really a metal, as many with one d electron or a mixed valence are.", "That is with the moments along c, and is only an estimate, since a magnet's band edges may be other states in the two methods.", "Coordinates of k are in the reciprocal axes of the conventional cell.", "The remaining notes are on the crystal's structure and ground state.", "r²SCAN+U can choose the wrong magnetic order, or give one to a crystal that really has none.", "With a U, an order of the d orbitals can distort a crystal far more than it really does."], "caution": "The crystal's structure or ground state is in some doubt; see the notes after the results.", "structure": {"cell": {"a": 7.314, "b": 7.317, "c": 7.54, "alpha": 91.52, "beta": 118.14, "gamma": 119.04}, "sites": [["Cs", "2i", 0.234, 0.3983, 0.6238], ["Pb", "1a", 0, 0, 0], ["Co", "1c", 0, 0.5, 0], ["Co", "1d", 0.5, 0, 0], ["Co", "1f", 0.5, 0, 0.5], ["F", "2i", 0.1626, 0.7535, 0.9167], ["F", "2i", 0.2081, 0.6844, 0.2945], ["F", "2i", 0.2151, 0.4157, 0.0425], ["F", "2i", 0.2785, 0.1114, 0.3761], ["F", "2i", 0.3711, 0.1705, 0.9532], ["F", "2i", 0.385, 0.9099, 0.7033]], "relaxed_in": "r²SCAN+U (U = 2.3 eV on Co)", "starting_structure": "a calculated one from the Alexandria database"}, "values": {"band_gap_eV": 1.43, "gap_type": "direct", "valence_top_at": "zone-boundary point k = (0.5, 0, −0.5)", "conduction_bottom_at": "zone-boundary point k = (0.5, 0, −0.5)", "least_direct_gap_eV": 1.43, "band_gap_with_spin_orbit_eV": 1.43, "sizes_of_the_largest_moments_within_atomic_spheres_μB": {"Co": 3.16, "F": 0.14}}, "ground_state": {"method": "r²SCAN+U", "program": "dft", "energy_above_hull_meV_per_atom": 11, "band_gap_eV": 0.53, "band_gap_with_spin_orbit_eV": 0.53, "magnetic_order": "ferrimagnetic", "kind_of_order_is_decided_in_this_method": false}, "notes_on_the_results": {"notes": ["Both edges belong to the minority spin.", "The conduction bands are as low at the zone-boundary point k = (0.5, 0, 0), to within 0.01 eV.", "Spin–orbit coupling doesn't change the gap in r²SCAN+U on this structure, and so is taken not to change HSE06's.", "The coupling changes the ground state's gap by at most a third, and on average narrows its direct gaps by under a third of the least one, so the bands are taken not to be inverted by it.", "The remaining notes are on the crystal's structure and ground state.", "The crystal's relaxation moved far from the starting structure.", "The crystal's relaxation began in space group R-3m with 18 atoms in the primitive cell, and didn't keep that symmetry.", "The magnetic order is undecided, since the lowest states are too close to rank with confidence.", "The gap depends on the order: in r²SCAN+U and on the same k-points, another state, with opposed spins and no net moment, has a gap that is 0.08 eV wider."]}, "run_times": {"this_property": ["HSE06 single point with band energies (18 atoms, 3×3×3 k-mesh, bands at 7 k-points, spin-polarised): 2.4 min on 16 vCPUs (Intel Xeon)."]}}